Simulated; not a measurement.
{"formula": "La2Pd6B", "space_group": "P-3m1", "property": "orbital make-up of the electronic states", "method": {"name": "r²SCAN, with Löwdin's projections of the states", "program": "our DFT code", "known_error": "In our tests on 61 crystals, our DFT code and VASP agreed within 0.05 eV on a centre and 1 point on a share nine times in ten, but another choice of orbitals often changes a share by 10 to 60% of itself, and typically moves a centre by 0.1 eV, or by 0.3 for an early metal's d and 0.7 for a metal's p."}, "notes": ["Our DFT code projects the states on free atoms' orbitals, made orthogonal by Löwdin's method, and our own script averages over energy, so counts and shares are approximate.", "A shell's centre is the mean energy of the middle 80% of its filled states, over all its element's atoms, and its marks are the means around their 10% and 90% points. Its count includes its share of the bonds, so a formally empty shell has one too.", "Energies are from the Fermi level, and states are counted down to −12 eV, or −17 for La 5d and B 2p. A shell may have gaps between its marks, so its centre is a mean and needn't be a level. Weight in a distant band can pull a mark far out, and the centre too.", "Densities of states are of both spins, and are converged to about 5%, except beside narrow peaks and in dips. Those at the Fermi level are averaged over about 0.1 eV, so beside a steep edge they take in its tail.", "The rest of the states lies in shells that aren't named, such as most elements' outer s, or in no orbital, as between the atoms. Most metals' empty p shells aren't projected on, so their neighbours' counts and shares take in part of that weight.", "The d shell of La is wide enough to take in part of the neighbours' states, so its weight in the filled states and at the Fermi level can be too high.", "The f shell of La is empty in the free atom, so its count is mixed in from other states, and its weight in the filled states and at the Fermi level depends much on the projection."], "caution": "The crystal's structure or ground state is in some doubt; see the notes after the results.", "structure": {"cell": {"a": 5.863, "c": 5.362}, "sites": [["La", "2d", "1/3", "2/3", 0.2321], ["Pd", "6i", 0.1623, 0.8377, 0.7366], ["B", "1a", 0, 0, 0]], "relaxed_in": "r²SCAN", "starting_structure": "a calculated one from the Alexandria database"}, "values": {"filled_shells": {"La 5d": {"electrons_per_atom": 2.1, "centre_eV": -3.12, "lower_mark_eV": -5.2, "upper_mark_eV": -0.8}, "La 4f": {"electrons_per_atom": 0.2, "centre_eV": -2.92, "lower_mark_eV": -4.6, "upper_mark_eV": -0.8}, "Pd 4d": {"electrons_per_atom": 9.2, "centre_eV": -3.52, "lower_mark_eV": -5.1, "upper_mark_eV": -2.2}, "B 2p": {"electrons_per_atom": 2.2, "centre_eV": -5.13, "lower_mark_eV": -6.1, "upper_mark_eV": -1.5}}, "states_at_the_fermi_level_per_eV_per_atom": 0.23, "mean_states_per_eV_per_atom_in_ranges_from_the_fermi_level": {"−1.5 to 0 eV": 0.25, "−0.3 to 0 eV": 0.18, "0 to 0.3 eV": 0.39, "0 to 1.5 eV": 0.44}, "shares_at_the_fermi_level_percent": {"La 5d": 27, "Pd 4d": 26, "B 2p": 13, "La 4f": 3, "the rest": 31}, "states_at_the_fermi_level_per_eV_per_atom_of_its_element": {"La 5d": 0.28, "La 4f": 0.029, "Pd 4d": 0.09, "B 2p": 0.27}}, "ground_state": {"method": "r²SCAN", "program": "our DFT code", "energy_above_hull_meV_per_atom": 51, "magnetic_order": "none"}, "notes_on_the_results": {"notes": ["Within 1.5 eV of the Fermi level the density of states, per eV and atom and averaged over about 0.1 eV, is highest (0.81) at the upper end of that range. Within 1.5 eV of the Fermi level it is lowest (0.17) at −0.30 eV.", "The remaining notes are on the crystal's structure and ground state.", "Another structure of this formula, one from Alexandria in space group R-3m, lies 42 meV per atom below the crystal."]}, "run_times": {"this_property": ["Our DFT code, r²SCAN single point with density of states (9 atoms, 7×7×7 k-mesh, 2,028-point k-mesh for the density of states): 33 s on 16 vCPUs (Intel Xeon)."]}}